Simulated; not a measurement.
{"formula": "CuSbTe", "space_group": "Pnma", "property": "electric field gradients and quadrupole couplings", "method": {"name": "r²SCAN+rVV10", "program": "dft", "known_error": "In our tests on 74 crystals, 83 quadrupole couplings of various elements lay typically 10% from the measured ones, and within 25% four times in five, though small ones can be far off."}, "notes": ["The gradients are for atoms at rest. Vzz is the tensor's principal value of largest size. A coupling is the size of eQVzz/h, for the isotope's tabulated quadrupole moment Q (Stone, IAEA, INDC(NDS)-0833, 2021).", "Spin–orbit coupling is left out, which can move the gradients at and beside Sb and Te. In our tests it moved some heavy elements' by next to nothing, and Bi's in Bi₂Se₃ by over half.", "The remaining notes are on the crystal's structure and ground state.", "r²SCAN+rVV10 puts Cu's and Ag's filled d levels too high, so such a compound's gap is typically 0.6 to 1.1 eV too narrow, and can close."], "caution": "Some of these results are doubtful; see the notes after them.", "values": {"sites": {"Cu": {"Vzz_1e21_V_per_m2": 3.5, "asymmetry": 0.56, "Vzz_axis": "at 16° to its shortest bond (to Sb)", "isotope": "63Cu", "quadrupole_coupling_size_MHz": 18.6, "highest_NQR_line_MHz": 9.79}, "Sb": {"Vzz_1e21_V_per_m2": -20.9, "asymmetry": 0.43, "isotope": "121Sb", "quadrupole_coupling_size_MHz": 274, "highest_NQR_line_MHz": 79.6}, "Te": {"Vzz_1e21_V_per_m2": 46.8, "asymmetry": 0.12}}}, "structure": {"cell": {"a": 12.854, "b": 4.302, "c": 6.067}, "sites": [["Cu", "4c", 0.1763, 0.25, 0.0892], ["Sb", "4c", 0.0218, 0.25, 0.3492], ["Te", "4c", 0.3265, 0.25, 0.365]], "relaxed_in": "r²SCAN+rVV10", "starting_structure": "a guess, made by putting other elements into another crystal's structure, and relaxing or resizing it with learned potentials"}, "ground_state": {"method": "r²SCAN+rVV10", "program": "dft", "energy_above_hull_meV_per_atom": 20, "magnetic_order": "none"}, "notes_on_the_results": {"notes": ["By Löwdin's projections, Cu's d orbitals hold 9.81 electrons, and dxy + dx²−y² − (dxz + dyz)/2 − dz² is +0.02, with z along the axis of Vzz. These counts move charge from anions to cations, so they compare only between sites with like neighbours, and to about 0.03 electron. A positive imbalance makes Vzz more positive, but uneven p orbitals, which aren't counted, often outweigh it.", "At Sb and Te, a coarser mesh of k-points may change the gradient by up to a quarter, or by 0.04 × 10²¹ V/m² where it is small."]}, "run_times": {"this_property": ["r²SCAN+rVV10 single point with electric field gradients, 2 runs (12 atoms): 16 s (270 k-points) and 22 s (576 k-points) on 16 vCPUs (AMD EPYC).", "r²SCAN+rVV10 single point (12 atoms, 270 k-points): 21 s on 16 vCPUs (AMD EPYC).", "Together these used 16 vCPU-minutes."]}}